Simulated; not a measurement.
{"formula": "Mg3Sb2", "space_group": "P-3m1", "property": "point defect", "of": {"defect": "C on Sb's site"}, "method": {"name": "r²SCAN+rVV10 supercell at one k-point, searched from several starting structures in PBEsol, corrected for its size, and set against HSE06's band edges", "program": "VASP 6.6.1, with our DFT code for the band edges and the permittivity, and pydefect 0.10.1 for the correction", "known_error": "Twenty-four acceptors' levels were 0.26 eV from measured ones on average, and mostly too deep; formation energies were 0.5 eV off for Schottky and Frenkel pairs, nearly all in halides, and a like calculation of neutral oxygen vacancies was 0.8 eV off."}, "notes": ["Charges from +1 to −1 were calculated, in a supercell of 50 atoms whose images lie 10.7 Å apart. There, at one mean-value k-point, away from Γ, VASP relaxed ten defect structures with PBEsol, and then, with r²SCAN+rVV10, the best at each charge that the defect held. A relaxation stops, often at its first step in the second functional, once it is predicted to gain under 4 meV more in the first or 8 meV in the second, and that gain is counted. One that runs out of steps may have up to 50 meV left. The size correction (after Kumagai and Oba) uses a static permittivity of 25 to 27 by axis.", "Only the nearest neighbours are listed, so longer bonds may be left out.", "The remaining notes are on the crystal's structure and ground state.", "A real form can lie above another if it is made at high pressure or temperature. DFT can also misrank two forms, as r²SCAN puts rutile above anatase, and hcp Co above bcc.", "Without spin–orbit coupling, a narrow gap in r²SCAN+rVV10 of a compound of Sb, Te, Hg or Tl can be too wide as well as too narrow.", "With spin–orbit coupling a gap in r²SCAN+rVV10 is usually too narrow, so it needn't be nearer the real one than the gap without."], "caution": "The crystal's structure or ground state is in some doubt; see the notes after the results.", "structure": {"cell": {"a": 4.554, "c": 7.216}, "sites": [["Mg", "1a", 0, 0, 0], ["Mg", "2d", "1/3", "2/3", 0.3666], ["Sb", "2d", "1/3", "2/3", 0.7721]], "relaxed_in": "r²SCAN+rVV10", "starting_structure": "a measured one from the Crystallography Open Database"}, "values": {"host_band_gap_eV": 0.62, "stable_charges": [0, -1], "transition_levels": [{"charges": "0/-1", "above_valence_band_eV": 0.01, "below_conduction_band_eV": 0.62, "kind": "shallow acceptor"}], "formation_energy_with_fermi_level_at_valence_band_top_eV": {"0": 1.93, "-1": 1.94}, "formation_energy_with_fermi_level_in_mid_gap_eV": 1.63, "growth_for_these_energies": {"favours_the_defect": "most", "chemical_potentials_from_elements_at_0_K_eV": {"C": 0.0, "Sb": -1.22}, "in_equilibrium_with": ["elemental C", "elemental Mg"]}}, "ground_state": {"method": "r²SCAN+rVV10", "program": "our DFT code", "energy_above_hull_meV_per_atom": 7, "magnetic_order": "none"}, "notes_on_the_results": {"notes": ["Aligned by the mean electrostatic potential, HSE06's valence-band top lies 0.16 eV below r²SCAN+rVV10's, and its conduction-band bottom 0.06 eV below r²SCAN+rVV10's, whose gap is 0.52 eV with the supercell's settings. These values leave out spin–orbit coupling, which narrows the ground state's gap by 0.12 eV. Unless it is said below, a deep level stays put while those edges move, so its depth changes by that edge's shift.", "The level (0/−1) is shallow: no deeper state of its hole was found by a search that began in PBEsol, and a hydrogen-like model with a calculated band mass of 0.26 free-electron masses binds it by under 0.01 eV.", "At a charge of −1, it has 5 Mg at 2.13 to 2.18 Å, where Sb had 7 Mg at 2.81 to 3.10 Å (of which 2 Mg are now 3.92 to 3.98 Å away), and lies 0.6 Å off the site, and one Mg atom has moved 2.0 Å towards the defect's site.", "The remaining notes are on the crystal's structure and ground state.", "The crystal lies 7 meV per atom above another structure of this formula, one from the Materials Project in space group Ia-3."]}, "run_times": {"this_property": ["Our DFT code, r²SCAN single point, 2 runs (5 atoms): 3 s (100 k-points) and 4 s (320 k-points) on 4 vCPUs (AMD EPYC).", "Our DFT code, r²SCAN single point with band energies, 4 runs (5 atoms): from 4 s (240 k-points, bands at 12 k-points) to 7 s (240 k-points, bands at 118 k-points) on 4 vCPUs (AMD EPYC), summing to 23 s.", "Our DFT code, HSE06 single point with band energies (5 atoms, 144 k-points, bands at 2 k-points): 33 s on 16 vCPUs (AMD EPYC).", "Our DFT code, r²SCAN DFPT Γ-point phonons, permittivity and Born charges with their ground state (5 atoms, 144 k-points, 1,152-point k-mesh for the density and further k-points of its own for the field's response): 46 s on 16 vCPUs (AMD EPYC).", "pydefect, finite-size charge corrections, 8 runs: 2 to 4 s each on 4 vCPUs (AMD EPYC), summing to 23 s.", "Its runs, timed or not, include those on the perfect crystal, and any on an element, but not those behind its hull of competing phases."]}}